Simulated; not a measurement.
{"formula": "CaCuSb", "space_group": "P6_3/mmc", "property": "point defect", "of": {"defect": "interstitial Ca"}, "method": {"name": "r²SCAN supercell at one k-point, searched from several starting structures in PBEsol, corrected for its size, and set against HSE06's band edges", "program": "VASP 6.6.1, with our DFT code for the band edges and the permittivity, and pydefect 0.10.1 for the correction", "known_error": "This sort of defect wasn't checked systematically, but donors' levels deeper than 0.1 eV were 0.4 eV from measured ones on average, and anion vacancies' 0.6 eV; formation energies were 0.5 eV off for Schottky and Frenkel pairs, nearly all in halides, and a like calculation of neutral oxygen vacancies was 0.8 eV off; those tests had no host whose gap r²SCAN closes."}, "notes": ["Charges from +2 to −2 were calculated, in a supercell of 48 atoms whose images lie 11.3 Å apart. There, at one mean-value k-point, away from Γ, VASP relaxed eleven defect structures with PBEsol, and then, with r²SCAN, the best at each charge that the defect held. A relaxation stops, often at its first step in the second functional, once it is predicted to gain under 4 meV more in the first or 8 meV in the second, and that gain is counted. One that runs out of steps may have up to 50 meV left. The size correction (after Kumagai and Oba) uses a static permittivity of 18 to 24 by axis, from our DFT code's perturbation theory with r²SCAN. That functional gives this crystal next to no gap, so the permittivity is a rough one, from a coarse k-mesh that avoids the points of high symmetry, and with the response to a field in HSE06."], "caution": "Some of these results are doubtful; see the notes after them.", "structure": {"cell": {"a": 4.432, "c": 8.241}, "sites": [["Ca", "2a", 0, 0, 0], ["Cu", "2c", "1/3", "2/3", 0.25], ["Sb", "2d", "1/3", "2/3", 0.75]], "relaxed_in": "r²SCAN", "starting_structure": "a measured one from the Crystallography Open Database"}, "values": {"host_band_gap_eV": 0.29, "stable_charges": [2, 1, 0], "transition_levels": [{"charges": "+2/+1", "above_valence_band_eV": 0.03, "below_conduction_band_eV": 0.26}, {"charges": "+1/0", "above_valence_band_eV": 0.18, "below_conduction_band_eV": 0.11, "kind": "probably a shallow donor"}], "formation_energy_with_fermi_level_at_valence_band_top_eV": {"+2": 4.22, "+1": 4.25, "0": 4.43, "-2": 5.39}, "formation_energy_with_fermi_level_in_mid_gap_eV": 4.4, "growth_for_these_energies": {"favours_the_defect": "most", "chemical_potentials_from_elements_at_0_K_eV": {"Ca": -1.39}, "in_equilibrium_with": ["elemental Cu", "solid Ca₁₆Sb₁₁ from Alexandria"]}, "opposite_growth": {"chemical_potentials_from_elements_at_0_K_eV": {"Ca": -2.37}, "in_equilibrium_with": ["elemental Cu", "elemental Sb"], "adds_to_formation_energy_eV": 0.98}, "unpaired_electrons": {"+2": 0, "+1": 1, "0": 2}}, "ground_state": {"method": "r²SCAN", "program": "our DFT code", "energy_above_hull_meV_per_atom": 0, "magnetic_order": "none"}, "notes_on_the_results": {"notes": ["Aligned by the mean electrostatic potential, HSE06's valence-band top lies 0.22 eV below r²SCAN's, and its conduction-band bottom 0.09 eV above r²SCAN's, whose bands overlap by 0.01 eV with the supercell's settings. Since its bands meet or nearly do, r²SCAN's edges needn't be the same states as HSE06's, so whatever rests on them is rough. Spin–orbit coupling is left out, and may narrow that gap by up to a few tenths of an eV. Unless it is said below, a deep level stays put while those edges move, so its depth changes by that edge's shift.", "At a charge of +1 and 0 the electron has a wide orbital made of the band's own states, so that electron's energy is counted from the conduction-band bottom, and moves with it from r²SCAN to HSE06.", "At a charge of +2, it has 1 Cu at 2.70 Å, 4 Sb at 2.91 to 2.94 Å and 3 Ca at 3.09 Å, and one Cu atom has moved 1.3 Å away from it. At a charge of +1, with one unpaired electron, it has 1 Cu at 2.70 Å, 4 Sb at 2.93 to 2.96 Å and 3 Ca at 3.08 Å, and one Cu atom has moved 1.3 Å away from it. At a charge of 0, with two unpaired electrons, it has 1 Cu at 2.74 Å, 4 Sb at 2.95 to 2.99 Å and 3 Ca at 3.03 to 3.06 Å, and one Cu atom has moved 1.3 Å away from it.", "At a charge of −2 it or the atoms near it can rearrange, but the best such structure that was found misses being stable by 0.37 eV where it comes nearest: it has 2 Cu at 2.75 to 3.34 Å, 4 Sb at 2.97 to 3.01 Å and 3 Ca at 3.00 to 3.03 Å, and one Cu atom has moved 1.3 Å away from it.", "From its element at 0 K, whatever else that would form, it costs 1.39 eV less.", "That near the valence-band top, and at so high a charge, (+2/+1) may not lie in the gap at all, given the error of the correction for the cell's size.", "With the Fermi level at the valence-band top, the formation energy is 4.83 eV at a charge of −1. By these runs that charge is never stable, and in a larger cell the defect may not keep it.", "The level (+1/0) is probably shallow, since nearly all of its depth is the correction for the cell's size. The charge +1 is stable by only 0.08 eV, which is within this method's error, so it may not be stable at all. Each charge's spin was chosen in PBEsol, at a k-point that splits degenerate levels, so a higher one may be the true one. Only its likeliest places were calculated, so a lower one may have been missed. Only the nearest neighbours are listed, so longer bonds may be left out.", "The remaining notes are on the crystal's structure and ground state.", "The ground state's bands, in r²SCAN, touch or overlap only slightly, and that functional can close a real gap.", "Spin–orbit coupling takes the ground state's density of states at the Fermi level from 0.02 to 0.06 per eV per atom."]}, "run_times": {"this_property": ["Our DFT code, r²SCAN single point (6 atoms, 75 k-points): 5 s on 4 vCPUs (AMD EPYC).", "Our DFT code, HSE06 single point with band energies (6 atoms, 144 k-points, bands at 1 k-point): 30 s on 16 vCPUs (AMD EPYC).", "Our DFT code, r²SCAN single point with band energies (6 atoms, 196 k-points, bands at 4 k-points): 7 s on 4 vCPUs (AMD EPYC).", "Our DFT code, r²SCAN DFPT permittivity and Born charges with their ground state, stopped by an error (6 atoms, 75 k-points): 73 s on 16 vCPUs (AMD EPYC).", "Our DFT code, HSE06 DFPT permittivity and Born charges with their ground state (6 atoms, 75 k-points): 12 min on 16 vCPUs (AMD EPYC).", "Our DFT code, r²SCAN DFPT Γ-point phonons with their ground state (6 atoms, 75 k-points): 8.6 min on 4 vCPUs (AMD EPYC).", "pydefect, finite-size charge corrections, 12 runs: 2 to 3 s each on 4 vCPUs (AMD EPYC), summing to 29 s.", "Its runs, timed or not, include those on the perfect crystal, and any on an element, but not those behind its hull of competing phases."]}}